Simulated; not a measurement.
{"formula": "CaMgSi", "space_group": "Pnma", "property": "sound speeds, the Debye temperature, and rough estimates of the thermal conductivity", "method": {"name": "Christoffel's equation for sound, starting from the crystal as relaxed in revPBE", "program": "dft", "run_in": "revPBE", "by_quantity": ["Debye temperature, longitudinal speed of sound, transverse speed of sound: revPBE, from the elastic constants"], "in_general": "The elastic constants, from strained cells in the ground state's own method, give the speeds and the Debye temperature. Cahill's model gives the conductivity of a glass, and Slack's formula a rough one for the crystal, with no scattering calculated and the anharmonicity guessed from Poisson's ratio. In our test on 51 measured crystals, with r²SCAN's elastic constants, Slack's was typically off by a factor of 2.6, either way. The ground state's own program gives the stresses. Our own scripts fit the elastic constants to them, and apply the published formulas."}, "values": {"longitudinal_sound_speed_of_a_polycrystal_in_km/s": 6.76, "shear_sound_speed_of_a_polycrystal_in_km/s": 4.21, "Debye_mean_of_the_sound_speeds_in_km/s": 4.63, "highest_sound_speed_in_any_direction_in_km/s": 7.14, "lowest_sound_speed_in_any_direction_in_km/s": 3.76, "acoustic_impedance_of_a_polycrystal_in_MRayl": 14.7, "Debye_temperature_from_the_elastic_constants_in_K": 481, "least_lattice_thermal_conductivity_at_300_K_by_Cahill's_model_in_W/(m_K)": 0.89, "lattice_thermal_conductivity_at_300_K_by_Slack's_formula_in_W/(m_K)": null}, "structure": {"cell": {"a": 7.535, "b": 4.462, "c": 8.392}, "sites": [["Ca", "4c", 0.0199, 0.25, 0.1799], ["Mg", "4c", 0.1434, 0.25, 0.5629], ["Si", "4c", 0.2701, 0.25, 0.8842]], "relaxed_in": "revPBE", "starting_structure": "a measured one from the Crystallography Open Database"}, "notes_on_the_results": {"notes": ["Sound, from the elastic constants by the DFT code's revPBE: in a polycrystal 6.76 km/s lengthwise and 4.21 in shear, from a bulk modulus of 47.8 GPa, a shear modulus of 38.6 GPa and a density of 2.18 g/cm³. Its acoustic impedance is 14.7 MRayl.", "The three waves' speeds in km/s are 6.81, 4.25 and 4.13 along a; 6.95, 4.58 and 4.25 along b; 6.22, 4.58 and 4.13 along c. Over all directions they range from 3.76 to 7.14.", "Debye temperature: 481 K, from a mean speed of 4.63 km/s, which is over the single crystal's directions and weights the slowest waves most.", "Cahill's model gives 0.89 W/(m K) at 300 K for the conductivity that its lattice would have as a glass, which is roughly the least that it could have.", "In revPBE it is a metal, whose electrons carry and scatter heat, so Slack's estimate is left out."]}, "run_times": {"this_calculation": ["revPBE relaxation in a fixed cell for the elastic constants, 6 runs (12 atoms, 1,080 k-points, 4 steps): 37 s to 1.8 min each on 16 vCPUs, summing to 6.5 min."]}}